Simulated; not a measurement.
{"formula": "LiSr2ReO6", "space_group": "I4/m", "property": "infrared spectrum", "method": {"name": "r²SCAN, from the harmonic vibrations at Γ and the Born charges", "program": "dft", "known_error": "In our tests of r²SCAN on 200 measured infrared and Raman lines of 41 crystals, half of the frequencies were within 1.6% and nine in ten within 7%, soft ones worst, but no intensity was compared with a measurement."}, "notes": ["By symmetry, the optical modes are 3Ag + 3Bg + 3Eg, seen in Raman spectra alone; 4Au + 5Eu, seen in infrared spectra alone; and Bu, seen in neither.", "Only a few kinds of bond are examined in naming a mode's motion, so it may also stretch others.", "The lines are at their harmonic, transverse frequencies. Stability away from Γ wasn't calculated. Intensities are areas, averaged over directions and for a mole of the formula as it's written. A relative one has the largest as 100, and is null where symmetry forbids the line. Brackets give the direction of the field that is absorbed. Only the main shares of the kinetic energy are given.", "The values leave out spin–orbit coupling.", "The remaining notes are on the crystal's structure and ground state.", "The gap in r²SCAN is typically 20 to 30% too narrow, by our tests."], "values": {"infrared_active_lines": 9, "strongest_line_cm-1": 301, "its_intensity_km_per_mol": 3347, "total_intensity_km_per_mol": 8988, "highest_polar_longitudinal_frequency_cm-1": 763, "lines": [{"frequency_cm-1": 47, "symmetry": "Eg", "relative_intensity": null, "raman_active": true, "kinetic_energy": "O 92%", "motion": "turns ReO₆ groups"}, {"frequency_cm-1": 125, "symmetry": "Eu (⊥ c)", "relative_intensity": 22, "raman_active": false, "kinetic_energy": "Sr 61%, Re 21%, O 18%"}, {"frequency_cm-1": 138, "symmetry": "Eg", "relative_intensity": null, "raman_active": true, "kinetic_energy": "Sr 92%"}, {"frequency_cm-1": 144, "symmetry": "Bg", "relative_intensity": null, "raman_active": true, "kinetic_energy": "Sr 100%"}, {"frequency_cm-1": 152, "symmetry": "Au (∥ c)", "relative_intensity": 9, "raman_active": false, "kinetic_energy": "Sr 62%, Re 26%"}, {"frequency_cm-1": 158, "symmetry": "Ag", "relative_intensity": null, "raman_active": true, "kinetic_energy": "O 100%", "motion": "turns ReO₆ groups"}, {"frequency_cm-1": 227, "symmetry": "Eu (⊥ c)", "relative_intensity": 1, "raman_active": false, "kinetic_energy": "O 98%", "motion": "bends ReO₆ groups"}, {"frequency_cm-1": 252, "symmetry": "Bu", "relative_intensity": null, "raman_active": false, "kinetic_energy": "O 100%", "motion": "bends ReO₆ groups"}, {"frequency_cm-1": 298, "symmetry": "Au (∥ c)", "relative_intensity": 55, "raman_active": false, "kinetic_energy": "Li 45%, O 42%"}, {"frequency_cm-1": 301, "symmetry": "Eu (⊥ c)", "relative_intensity": 100, "raman_active": false, "kinetic_energy": "O 50%, Li 29%, Re 20%", "motion": "bends ReO₆ groups"}, {"frequency_cm-1": 346, "symmetry": "Au (∥ c)", "relative_intensity": 2, "raman_active": false, "kinetic_energy": "Li 51%, O 33%, Re 16%"}, {"frequency_cm-1": 357, "symmetry": "Eu (⊥ c)", "relative_intensity": 0, "raman_active": false, "kinetic_energy": "Li 67%, O 21%"}, {"frequency_cm-1": 469, "symmetry": "Bg", "relative_intensity": null, "raman_active": true, "kinetic_energy": "O 100%", "motion": "bends ReO₆ groups"}, {"frequency_cm-1": 470, "symmetry": "Eg", "relative_intensity": null, "raman_active": true, "kinetic_energy": "O 100%", "motion": "bends ReO₆ groups"}, {"frequency_cm-1": 603, "symmetry": "Ag", "relative_intensity": null, "raman_active": true, "kinetic_energy": "O 100%", "motion": "stretches Re–O antisymmetrically"}, {"frequency_cm-1": 614, "symmetry": "Bg", "relative_intensity": null, "raman_active": true, "kinetic_energy": "O 100%", "motion": "stretches Re–O antisymmetrically"}, {"frequency_cm-1": 660, "symmetry": "Au (∥ c)", "relative_intensity": 23, "raman_active": false, "kinetic_energy": "O 93%", "motion": "stretches Re–O antisymmetrically"}, {"frequency_cm-1": 661, "symmetry": "Eu (⊥ c)", "relative_intensity": 55, "raman_active": false, "kinetic_energy": "O 92%", "motion": "stretches Re–O antisymmetrically"}, {"frequency_cm-1": 836, "symmetry": "Ag", "relative_intensity": null, "raman_active": true, "kinetic_energy": "O 100%", "motion": "stretches Re–O symmetrically"}]}, "structure": {"cell": {"a": 5.527, "c": 7.969}, "sites": [["Li", "2a", 0, 0, 0], ["Sr", "4d", 0, 0.5, 0.25], ["Re", "2b", 0, 0, 0.5], ["O", "4e", 0, 0, 0.2643], ["O", "8h", 0.2245, 0.3033, 0]], "relaxed_in": "r²SCAN", "starting_structure": "a calculated one from the Materials Project"}, "ground_state": {"method": "r²SCAN", "program": "dft", "energy_above_hull_meV_per_atom": 0, "magnetic_order": "none"}, "notes_on_the_results": {"notes": ["The Born charges, as means over directions and each element's atoms, are 1.59 for Li, 2.56 for Sr, 7.15 for Re and −2.31 for O. A line's dipole needn't follow from the mean Born charges, since their principal values run from −3.57 to −1.59 for O."]}, "run_times": {"this_property": ["r²SCAN DFPT Γ-point phonons, permittivity and Born charges with their ground state (10 atoms, 5×5×5 k-mesh, further k-points of its own for the field's response): 17 s on 16 vCPUs (AMD EPYC)."]}}